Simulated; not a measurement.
{"formula": "K3Nb2AsSe11", "space_group": "Cc", "property": "relaxed structure and ground state", "method": {"name": "r²SCANh", "program": "dft", "in_general": "The crystal is relaxed with density functional theory in a plane-wave PAW code, using r²SCANh, a hybrid of r²SCAN with a tenth of exact exchange, with spin. DFT starts from a learned potential's guess (PET-MAD or PET-OMat) where that lies near the starting structure, and from the starting structure too where the guess goes far. A few collinear magnetic orders are tried wherever a moment survives, and the relaxation keeps the starting symmetry unless such an order lowers it. All this is at 0 K, for perfectly ordered crystals, without zero-point energy, spin–orbit coupling, a Hubbard U or long-range dispersion forces. Here r²SCAN relaxes each crystal first and searches its magnetic orders. r²SCANh then relaxes it again on a coarser k-mesh, and its energy is corrected to the usual mesh by the change that r²SCAN shows between the two. That leaves an error of about 2 meV per atom in an insulator, and up to 20 in a metal. Where both functionals give a crystal no moments and a gap of over 0.15 eV, and r²SCAN shows that the coarser mesh displaces its structure, that is corrected in the same way."}, "structure": {"cell": {"a": 15.061, "b": 13.175, "c": 10.051, "beta": 100.12}, "sites": [["K", "4a", 0, 0.0683, 0], ["K", "4a", 0.1172, 0.418, 0.7548], ["K", "4a", 0.2473, 0.0733, 0.6626], ["Nb", "4a", 0.1998, 0.2266, 0.2736], ["Nb", "4a", 0.3874, 0.2927, 0.0909], ["As", "4a", 0.4631, 0.1513, 0.8232], ["Se", "4a", 0.0383, 0.1691, 0.676], ["Se", "4a", 0.0907, 0.3063, 0.0737], ["Se", "4a", 0.1186, 0.348, 0.4255], ["Se", "4a", 0.1304, 0.0771, 0.3308], ["Se", "4a", 0.206, 0.2015, 0.017], ["Se", "4a", 0.3014, 0.4601, 0.0259], ["Se", "4a", 0.3081, 0.4046, 0.2478], ["Se", "4a", 0.3301, 0.2494, 0.4813], ["Se", "4a", 0.3689, 0.1601, 0.2971], ["Se", "4a", 0.3965, 0.3137, 0.8331], ["Se", "4a", 0.401, 0.0966, 0.0179]], "relaxed_in": "r²SCANh", "starting_structure": "a measured one from the Crystallography Open Database", "before_relaxation": {"space_group": "Cc", "cell": {"a": 14.944, "b": 12.916, "c": 9.945, "beta": 100.48}, "sites": [["K", "4a", 0, 0.0692, 0], ["K", "4a", 0.1208, 0.4221, 0.7505], ["K", "4a", 0.2489, 0.078, 0.6702], ["Nb", "4a", 0.2021, 0.2239, 0.2709], ["Nb", "4a", 0.3884, 0.2899, 0.0876], ["As", "4a", 0.4673, 0.15, 0.8173], ["Se", "4a", 0.0402, 0.171, 0.6713], ["Se", "4a", 0.091, 0.3084, 0.0701], ["Se", "4a", 0.1225, 0.3463, 0.427], ["Se", "4a", 0.1291, 0.0753, 0.3299], ["Se", "4a", 0.2063, 0.2005, 0.0109], ["Se", "4a", 0.3021, 0.4624, 0.0239], ["Se", "4a", 0.3104, 0.4042, 0.2477], ["Se", "4a", 0.3349, 0.2446, 0.4818], ["Se", "4a", 0.3718, 0.1534, 0.2936], ["Se", "4a", 0.3966, 0.3143, 0.8261], ["Se", "4a", 0.4023, 0.0913, 0.0114]]}}, "values": {"volume_Å3_per_atom": 28.87, "density_g_per_cm3": 4.22, "formation_energy_eV_per_atom": -0.883, "band_gap_eV": 2.02, "least_direct_gap_eV": 2.08, "magnetic_order": "none"}, "measured": ["Measured at an unlisted temperature: a = 14.944 Å, b = 12.916 Å, c = 9.945 Å and β = 100.48° (Do and Kanatzidis, Journal of Alloys and Compounds 381, 41, 2004; COD 1536467). The relaxed volume is 4.0% larger. In the measured cell, the relaxed fractional coordinates put every atom within 0.12 Å of its measured place."], "notes_on_the_results": {"notes": ["Relaxed K₃Nb₂AsSe₁₁: space group Cc, 34 atoms in the primitive cell, 28.87 Å³ per atom, 4.22 g/cm³", "Neighbours: K1 has 10 Se at 3.36 to 3.95 Å [1 more Se at 4.23 Å]. K2 has 10 Se at 3.44 to 4.05 Å and 1 As at 3.98 Å [1 more Se at 4.22 Å]. K3 has 10 Se at 3.31 to 4.09 Å and 1 As at 3.52 Å [2 more Se at 4.53 to 4.57 Å]. Nb1 has 7 Se at 2.35 to 2.89 Å [distorted NbSe₇ pentagonal bipyramid]. Nb2 has 7 Se at 2.34 to 2.96 Å [distorted NbSe₇ pentagonal bipyramid]. As has 3 Se (1 at 2.37, 1 at 2.39 and 1 at 2.42 Å) and 2 K at 3.52 and 3.98 Å. Se1 and Se4 have 1 Nb at 2.34 to 2.35 Å and 4 K at 3.31 to 3.66 Å. Se2 has 1 Se at 2.37 Å, 1 Nb at 2.59 Å (Se–Se–Nb 64°) and 3 K (1 at 3.45, 1 at 3.61 and 1 at 4.05 Å). Se3 has 1 As at 2.39 Å, 1 Nb at 2.65 Å (As–Se–Nb 106°) and 2 K at 3.44 and 3.53 Å. Se5 has 1 Se at 2.37 Å, 2 Nb at 2.62 and 2.96 Å and 4 K at 3.54 to 4.09 Å. Se6 and Se8 have 1 Se at 2.33 to 2.35 Å, 1 Nb at 2.58 to 2.62 Å (Se–Se–Nb 64 to 65°) and 2 K at 3.32 to 3.57 Å. Se7 and Se9 have 1 Se at 2.33 to 2.35 Å, 2 Nb at 2.60 to 2.89 Å and 2 K at 3.51 to 3.97 Å. Se10 has 1 As at 2.37 Å, 1 Nb at 2.63 Å (As–Se–Nb 92°) and 1 K at 3.95 Å. Se11 has 1 As at 2.42 Å, 1 Nb at 2.70 Å (As–Se–Nb 90°) and 3 K (1 at 3.69, 1 at 3.70 and 1 at 3.91 Å). The shortest Nb–Nb distance is 3.73 Å.", "Formation energy: −0.883 eV per atom, from bcc K (space group Im-3m), bcc Nb (space group Im-3m), grey As (space group R-3m) and trigonal Se (space group P3_121).", "Magnetism: no moments.", "r²SCAN had relaxed the crystal to 28.91 Å³ per atom.", "Band gap (r²SCANh): 2.02 eV, indirect, from a point near k = (0, 0.64, 0) to a point near k = (0.89, 0.05, −0.53). The least direct gap is 2.08 eV, at a point near k = (0.73, 0, −0.57). On this structure r²SCAN's gap is 1.49 eV, and its least direct gap is 1.55 eV. Here k is in the reciprocal axes of the conventional cell."]}, "run_times": {"this_calculation": ["The learned potential PET-MAD, first guess at the structure, which DFT may not use (34 atoms): 11 s on 4 vCPUs (AMD EPYC).", "r²SCAN single point, 3 runs (34 atoms): from 29 s (12 k-points, spin-polarised) to 61 s (45 k-points) on 16 vCPUs, summing to 2.3 min.", "r²SCAN single point (34 atoms, 9 k-points): 18 s on 4 vCPUs (AMD EPYC).", "r²SCAN relaxation (34 atoms, 12 k-points, 8 steps): 42 s on 16 vCPUs (AMD EPYC).", "r²SCANh relaxation (34 atoms, 9 k-points, 7 steps): 2.5 min on 32 vCPUs (Intel Xeon).", "r²SCAN single point with band energies, 3 runs (34 atoms, 12 k-points): from 50 s to 2.0 min (both of those: bands at 43 k-points) on 16 vCPUs, summing to 4.0 min.", "r²SCANh single point with band energies (34 atoms, 8 k-points, bands at 4 k-points): 1.7 min on 32 vCPUs (AMD EPYC).", "Together these used 4.1 vCPU-hours."]}}